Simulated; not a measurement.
{"formula": "NbV2As3", "space_group": "Pmc2_1", "property": "altermagnetism and spin splitting", "method": {"name": "r²SCAN", "program": "The DFT code and BoltzTraP2 26.3.1", "known_error": "Its classing of a given order agreed with a second analysis for all 137 antiferromagnets in our tests, and r²SCAN overstated the largest splitting by 40% in the one metal that we set against photoemission (Yang et al., arXiv:2405.12575)."}, "notes": ["In the calculated order, spins are opposed in all of the V1–V2 pairs at 2.95 Å and in all of the V2–V2 pairs at 3.03 Å. An element's sites are numbered as they come in the structure. The real crystal's pattern can be another."], "caution": "The crystal's structure or ground state is in some doubt; see the notes after the results.", "structure": {"cell": {"a": 3.43, "b": 9.662, "c": 5.946}, "sites": [["Nb", "2a", 0, 0.111, 0], ["V", "2a", 0, 0.2202, 0.487], ["V", "2b", 0.5, 0.4687, 0.5013], ["As", "2a", 0, 0.3816, 0.7985], ["As", "2b", 0.5, 0.0691, 0.6652], ["As", "2b", 0.5, 0.2871, 0.1936]], "relaxed_in": "r²SCAN", "starting_structure": "a calculated one from the Alexandria database"}, "values": {"is_altermagnet": true, "largest_spin_moment_within_a_sphere_μB": 1.49, "wave_type": "d", "mean_splitting_in_the_top_1_eV_of_filled_states_eV": 0.023, "mean_splitting_in_the_bottom_1_eV_of_empty_states_eV": 0.037, "largest_splitting_in_those_filled_states_eV": 0.24, "largest_spin_polarisation_of_a_current_percent": 9, "is_clearly_below_other_sorts_of_order": null, "best_other_order_less_best_altermagnet_meV_per_magnetic_atom": 10}, "ground_state": {"method": "r²SCAN", "program": "dft", "energy_above_hull_meV_per_atom": 57, "magnetic_order": "antiferromagnetic"}, "notes_on_the_results": {"notes": ["It is an altermagnet, of d-wave type. No translation or inversion takes one spin's atoms to the other's, but a twofold screw rotation does. So the two spins' bands are split, with a sign that changes across two surfaces through Γ. Of the orders that were searched, the best that isn't an altermagnet lies 10 meV per V higher. That compares the best order of each sort on the structure and k-points of the search's rougher runs, and so leaves out what each gains by relaxing. The two oppose about the same shares of the near pairs of spins, so a list of orders by those shares may show them as one. An order that alternates from cell to cell is no altermagnet. For each of the 7 distinct ways to double the cell, the one that is most like this order was also run, with no atom moved from this order's own relaxed structure. The lowest of those, which alternates across the (010) planes, lies 10 meV per V higher. The energy that is given for the best other order counts the lowest of the doubled cells too.", "The splittings leave out spin–orbit coupling, and are between each band and the same band of the other spin at its k-point. A mean splitting is over a mesh of 1,009 k-points that is skewed to keep off the planes where symmetry allows no splitting. The largest splitting found in the top 1 eV of the filled states is 0.24 eV, between −0.01 and +0.23 eV from the Fermi level, at a point near k = (0, 0.2, 0.25). Bands are paired in order of energy, which understates a splitting where they cross. By BoltzTraP2, at 300 K and with one relaxation time for both spins, a current is polarised by up to 9%, one way roughly along [0 2 3] and the other way roughly along [0 2 −3]. Here k is in the reciprocal axes of the conventional cell.", "The remaining notes are on the crystal's structure and ground state.", "Only some starts reach its moments, and DFT often gives such a metal moments that the real one lacks, so this one's may not be real.", "The ground state's bands, in r²SCAN, touch or overlap only slightly, and that functional can close a real gap."]}, "run_times": {"this_property": ["r²SCAN single point with band energies (12 atoms, 440 k-points, bands at 504 k-points, spin-polarised): 92 s on 16 vCPUs (AMD EPYC).", "BoltzTraP2, band interpolation and Boltzmann transport for one spin (12 atoms, 6 bands, 287 irreducible k-points): 4 s on 16 vCPUs (AMD EPYC).", "r²SCAN single point, 8 runs (spin-polarised): from 15 s (12 atoms, 192 k-points) to 52 s (24 atoms, 96 k-points) on 16 vCPUs (AMD EPYC), summing to 4.4 min.", "Together these used 95 vCPU-minutes."]}}